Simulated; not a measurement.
{"formula": "K2ZnSbH", "space_group": "P2_1/m", "property": "relaxed structure and formation energy", "method": {"name": "r²SCAN+rVV10", "program": "dft"}, "notes": ["A learned potential took the relaxation's first steps, and DFT finished it. No distortion of lower symmetry was looked for, except any that an order of spins or orbitals brings, so the crystal may be unstable against one.", "The values with spin–orbit coupling rest on a further run, with no atom moved. All the others leave it out.", "The hull is built from a list of measured and predicted phases of these elements, in the same method. Most of those were relaxed by a learned potential and then loosely by DFT, which in a few left the potential's cell as it was.", "The formation energy leaves out zero-point energy, which matters with so much hydrogen.", "A label such as K1 counts that element's sites, in the structure's order.", "The formation energy is relative to bcc K, hcp Zn, rhombohedral Sb and H₂ molecules.", "Our list of phases has no other structure of this formula, so none was compared.", "The gap in r²SCAN+rVV10 is typically 20 to 30% too narrow, by our tests."], "structure": {"cell": {"a": 7.016, "b": 4.444, "c": 9.573, "beta": 108.65}, "sites": [["K", "2e", 0.1956, 0.25, 0.4032], ["K", "2e", 0.2169, 0.25, 0.959], ["Zn", "2e", 0.5533, 0.25, 0.7632], ["Sb", "2e", 0.6498, 0.25, 0.2867], ["H", "2e", 0.8043, 0.25, 0.8323]], "relaxed_in": "r²SCAN+rVV10", "before_relaxation": {"source": "a calculated one from the Alexandria database", "space_group": "P2_1/m", "cell": {"a": 7.096, "b": 4.488, "c": 9.929, "beta": 109.47}, "sites": [["K", "2e", 0.1992, 0.25, 0.4067], ["K", "2e", 0.2201, 0.25, 0.9564], ["Zn", "2e", 0.5561, 0.25, 0.7656], ["Sb", "2e", 0.6506, 0.25, 0.2875], ["H", "2e", 0.8082, 0.25, 0.8382]]}}, "values": {"formation_energy_eV_per_atom": -0.437, "energy_above_hull_meV_per_atom": 21, "cohesive_energy_eV_per_atom": 2.17, "band_gap_eV": 2.01, "gap_is_direct": false, "least_direct_gap_eV": 2.05, "density_g_per_cm3": 3.13, "volume_Å3_per_atom": 28.28, "magnetic_order": "none", "formation_energy_with_spin_orbit_eV_per_atom": -0.437, "band_gap_with_spin_orbit_eV": 1.96, "least_direct_gap_with_spin_orbit_eV": 2.01, "dimensions_of_bonding": 3, "is_polar": false, "nearest_neighbours_Å": {"Zn–H": 1.67, "Zn–Sb": 2.6, "K–H": 2.76}, "neighbours": {"K1": "2 H at 3.16 Å (89° apart), 3 Zn (2 at 3.52 and 1 at 3.56 Å) and 4 Sb (2 at 3.59, 1 at 3.63 and 1 at 3.70 Å)", "K2": "3 H (1 at 2.76 and 2 at 3.02 Å), 3 Zn (2 at 3.44 and 1 at 3.45 Å) and 3 Sb (2 at 3.57 and 1 at 3.60 Å)", "Zn": "1 H at 1.67 Å, 2 Sb at 2.60 Å (Sb–Zn–Sb 117°) and 6 K at 3.44 to 3.56 Å", "Sb": "2 Zn at 2.60 Å (117° apart) and 7 K at 3.57 to 3.70 Å", "H": "1 Zn at 1.67 Å and 5 K (1 at 2.76, 2 at 3.02 and 2 at 3.16 Å) [HZnK₅ octahedron, uneven bonds, angles 88 to 95°]"}, "lowest_mixture_of_other_formulas": [{"formula": "K2ZnH4", "space_group": "Pnma", "share_of_atoms": 0.35, "formation_energy_eV_per_atom": -0.335, "structure_is_from": "the Materials Project"}, {"formula": "K4ZnSb2", "space_group": "C222_1", "share_of_atoms": 0.35, "formation_energy_eV_per_atom": -0.547, "structure_is_by_analogy": true}, {"formula": "KZnSb", "space_group": "P6_3/mmc", "share_of_atoms": 0.3, "formation_energy_eV_per_atom": -0.499, "structure_is_from": "the Materials Project"}], "energy_above_that_mixture_meV_per_atom": 21}, "notes_on_the_results": {"notes": ["No moments survive from a start with parallel spins.", "The band gap is indirect, from a point near k = (0.5, 0.38, 0) to a point near k = (0.1, 0.48, −0.46). The least direct gap lies at a point near k = (0.2, 0, 0.26). Here k is in the reciprocal axes of the conventional cell."], "on_the_method": {"known_error": "On compounds with a large volume per atom in our tests, it missed measured formation enthalpies by 0.06 eV per atom and volumes by 1.7% on average. Its competing phases and elements may have used any of our builds. Put on one zero, their energies agreed within 0.13 meV per atom in nine of ten, but about one magnetic run in fifty ended in another state."}}, "run_times": {"relaxation_and_ground_state": ["The learned potential PET-MAD, first guess at the structure, which DFT may not use (10 atoms): 12 s on 4 vCPUs (AMD EPYC).", "r²SCAN+rVV10 single point, 2 runs (10 atoms): 6 s (24 k-points) and 15 s (36 k-points, spin-polarised) on 4 vCPUs (Intel Xeon).", "r²SCAN+rVV10 single point (10 atoms, 140 k-points): 7 s on 16 vCPUs (Intel Xeon).", "r²SCAN+rVV10 relaxation (10 atoms, 36 k-points, 5 steps): 16 s on 16 vCPUs (Intel Xeon).", "r²SCAN+rVV10 single point with band energies, 3 runs (10 atoms, 36 k-points): from 5 s (bands at 78 k-points) to 11 s (bands at 85 k-points) on 16 vCPUs, summing to 25 s.", "r²SCAN+rVV10 single point with band energies, 2 runs (10 atoms, 36 k-points): 8 s (bands at 10 k-points) and 8 s (bands at 17 k-points) on 4 vCPUs (Intel Xeon).", "r²SCAN+rVV10+SOC single point with band energies (10 atoms, 24 k-points, bands at 15 k-points): 9 s on 16 vCPUs (Intel Xeon).", "Together these used 18 vCPU-minutes."]}}